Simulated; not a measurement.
{"property": "core-level binding energies and their shifts (XPS)", "surface": "bare Ta(110)", "species": "What this step leaves on the surface.", "step": "Dissociative adsorption, on bare Ta(110): SiHMe₃ dissociates at its bond to H", "equation": "SiHMe₃ → SiMe₃* + H*", "notation": "A star marks what is bound to the surface. Me is methyl.", "molecules": ["SiHMe₃, trimethylsilane"], "structure_from": "r²SCAN+rVV10 in our DFT code relaxed it, after a search with a learned potential. In that functional the step's energy is -2.54 eV, where a negative one is downhill. That doesn't show that the step occurs, and the product may have lower forms.", "series": ["Core levels after a step on several surfaces: SiHMe₃ dissociates at its bond to H, changing the surface", "Core levels after a step on bare Ta(110): SiMe₃L dissociates at its bond to L, changing the ligand L", "Core levels after a step on bare Ta(110): a precursor of Si dissociates at its bond to H, changing the rest of the precursor"], "slab": "The slab was cut from the bulk crystal, with 4 atomic layers. The lowest 2 are held at the bulk's places. Here its cell has 64 Ta, Si, 10 H and 3 C in all, on 1.23 nm², which makes 0.81 of the added species per nm².", "definition": "A binding energy is the energy that takes one electron out of that atom's core shell, with the other electrons relaxed and the nuclei held, as in the main line of an X-ray photoelectron spectrum (XPS). It counts from the Fermi level. For a shift from a gas, the clean face's work function is added. A shift is this line less the other, so that a positive one is a higher binding energy. Its initial-state part is the change in the depth of the shell's Kohn–Sham level without a hole, and its final-state part is the rest, which is negative where the hole is better screened. Satellites, multiplets and vibrations are left out.", "method": "Plane-wave PAW DFT in VASP 6.6.1, in r²SCAN, RPBE and PBEsol, all on that one structure, with a cutoff of 450 eV, real-space projectors, Gaussian smearing of 0.15 eV, a shifted 3×3 mesh, and the Coulomb kernel cut off across the vacuum. The PAW files are Ta_pv, Si_GW, H and C. Each energy is the difference of two self-consistent total energies, with and without the hole (ΔSCF). The hole is spherical and has no spin, and the rest of the core is frozen. The runs have no spin. The electron goes to the Fermi level. Our own classical correction, for a charge and its mirror image with the calculated dipole, takes out the repulsion of the hole's periodic images. Charges are Bader's, from critic2, and count the hole's own. They're only a rough guide to a shift, since a hole makes its atom's basin swell, and the border between two atoms of one element moves easily. So a species' gain of Bader electrons overstates what the hole draws from the slab, most of all where its atom is bonded to the surface. A bond here is a distance within about 0.4 Å of the sum of two covalent radii. For H that is 0.3 Å, so a line's fragment may be named without an H that bridges to the surface.", "scale": "The calculation gives only differences, so each functional is made to match one measured line of each element, which no shift depends on: Si 2p3/2 at 107.1 eV in SiH4 gas (our estimate from the 107.3 eV that Ozaki et al., 2016 give for Si 2p, which we take for the doublet's centre); C 1s at 290.84 eV in CH4 gas (as given by Wang and Chong, 2025); Ta 4f7/2 at 21.6 eV from the Fermi level in tantalum (as given by the X-Ray Data Booklet).", "known_errors": "Our lab check was on faces of metals, clean and with atoms or small molecules. r²SCAN missed 19 measured shifts of the substrate's own top atoms by 0.07 eV on average, or 20% of their mean size (RPBE by 0.06 eV and PBEsol by 0.06 eV), and by 0.1 at most, and had the right sign in 15 of the 15 of 0.2 eV or more. It missed 34 binding energies by 0.20 eV on average, or 0.05% (RPBE by 0.26 eV and PBEsol by 0.27 eV), and by 0.7 at most. In a change of those from one species or surface to another it missed by 0.29 eV, or 23% of the changes' mean size. That met our own marks. It had no case like this one, with such a species on this sort of substrate, so these values' errors may be larger. On the molecules by which we chose the PAW files, r²SCAN's shifts differed on average from those of all-electron PySCF, whose whole core relaxes, by 0.18 eV for Si (7%; 6 molecules; 0.11 eV in the final-state part alone), 0.05 eV for C (1%; 10 molecules; 0.03 eV in the final-state part alone) and 0.19 eV for Ta (6%; 3 molecules; 0.07 eV in the final-state part alone). In tests on Al, Cu or Ru, a line moved by 0.02 eV on average and 0.07 at most with the holes twice as far apart, at the same coverage (6 holes, in PBEsol); by 0.01 eV on average and 0.02 at most with a finer k-mesh (6 holes, in PBEsol); by 0.04 eV on average and 0.14 at most with a cutoff of 600 eV and exact projectors (6 holes, in r²SCAN). At the top of a tall species the holes' distance moved one by 0.11 eV. No thicker slab of a metal was tested. No shift of a surface species from a free molecule was checked against measurements, and such a one also has the error of the face's vacuum level. The lines are for this coverage, and include the field of the species in the other cells. In three PBEsol tests outside metals, a quarter of the coverage moved a line by 0.14 to 0.37 eV, or 14 to 27% of the species' change to the vacuum level. A line also depends on its structure: bonds 0.02 Å shorter moved one molecule's Hf 4f by 0.22 eV.", "substrate": {"about": "Its own lines are of a hole in a supercell of 64 atoms of the bulk crystal, at the slab's calculated lattice. The scales' crystals have lattices of their own, so even a pure metal's line can differ a little from the one that sets its scale.", "binding_energy_eV": {"Ta 4f7/2": {"r²SCAN": 21.57, "RPBE": 21.57, "PBEsol": 21.57}}, "clean_face's_work_function_eV": {"r²SCAN": 4.89, "RPBE": 4.66, "PBEsol": 4.88}, "work_function_with_the_species_in_r²SCAN_eV": 4.09}, "lines": [{"line": "Si 2p3/2", "atom": "Si1", "which_is": "Si in C3H9Si, bonded to 3 C, and to 3 Ta of the surface", "atoms_like_it_with_itself": 1, "bond_lengths_ang": {"C": [1.89, 1.93, 1.93], "surface Ta": [2.75, 2.78, 2.78]}, "height_over_the_clean_face's_outermost_heavy_atom_ang": 2.3, "binding_energy_eV": {"r²SCAN": 99.79, "RPBE": 99.85, "PBEsol": 99.88}, "shifts": [{"from": "free SiHMe3's Si bonded to H and 3 C", "eV": {"r²SCAN": -1.29, "RPBE": -1.42, "PBEsol": -1.23}, "initial-state_part_in_r²SCAN_eV": 1.58, "final-state_part_in_r²SCAN_eV": -2.87}], "in_r²SCAN": {"bader_charge_without_and_with_the_hole_e": [1.55, 0.74], "species'_gain_of_bader_electrons_with_the_hole": 0.8, "correction_for_the_hole's_images_already_included_eV": -0.01}}, {"line": "C 1s", "atom": "C2", "which_is": "C in C3H9Si, bonded to 3 H and Si, and to Ta of the surface", "atoms_like_it_with_itself": 2, "bond_lengths_ang": {"H": [1.09, 1.09, 1.12], "Si": [1.93], "surface Ta": [2.66]}, "height_over_the_clean_face's_outermost_heavy_atom_ang": 2.8, "binding_energy_eV": {"r²SCAN": 283.89, "RPBE": 283.94, "PBEsol": 283.96}, "shifts": [{"from": "free SiHMe3's C bonded to 3 H and Si", "eV": {"r²SCAN": -1.14, "RPBE": -1.3, "PBEsol": -1.14}, "initial-state_part_in_r²SCAN_eV": 1.84, "final-state_part_in_r²SCAN_eV": -2.98}], "in_r²SCAN": {"bader_charge_without_and_with_the_hole_e": [-0.74, -1.41], "species'_gain_of_bader_electrons_with_the_hole": 0.58, "correction_for_the_hole's_images_already_included_eV": -0.02}}, {"line": "C 1s", "atom": "C3", "which_is": "C in C3H9Si, bonded to 3 H and Si", "atoms_like_it_with_itself": 1, "bond_lengths_ang": {"H": [1.09, 1.09, 1.1], "Si": [1.89]}, "height_over_the_clean_face's_outermost_heavy_atom_ang": 3.6, "binding_energy_eV": {"r²SCAN": 283.82, "RPBE": 283.89, "PBEsol": 283.87}, "shifts": [{"from": "free SiHMe3's C bonded to 3 H and Si", "eV": {"r²SCAN": -1.21, "RPBE": -1.36, "PBEsol": -1.23}, "initial-state_part_in_r²SCAN_eV": 1.11, "final-state_part_in_r²SCAN_eV": -2.32}], "in_r²SCAN": {"bader_charge_without_and_with_the_hole_e": [-0.74, -1.41], "species'_gain_of_bader_electrons_with_the_hole": 0.54, "correction_for_the_hole's_images_already_included_eV": -0.06}}, {"line": "Ta 4f7/2", "atom": "Ta4", "which_is": "surface Ta bonded to 2 H and 10 Ta, and to C and Si of the species", "atoms_like_it_with_itself": 1, "bond_lengths_ang": {"H": [2.03, 2.17], "Ta": "2.83 to 3.39", "species C": [2.64], "species Si": [2.78]}, "height_over_the_clean_face's_outermost_heavy_atom_ang": 0.2, "binding_energy_eV": {"r²SCAN": 22.28, "RPBE": 22.25, "PBEsol": 22.24}, "shifts": [{"from": "the substrate's own line", "eV": {"r²SCAN": 0.71, "RPBE": 0.68, "PBEsol": 0.67}, "initial-state_part_in_r²SCAN_eV": 0.78, "final-state_part_in_r²SCAN_eV": -0.07}], "in_r²SCAN": {"bader_charge_without_and_with_the_hole_e": [0.38, -0.34], "correction_for_the_hole's_images_already_included_eV": 0.0}}, {"line": "Ta 4f7/2", "atom": "Ta5", "which_is": "surface Ta bonded to H and 10 Ta", "atoms_like_it_with_itself": 2, "bond_lengths_ang": {"H": [1.98], "Ta": "2.77 to 3.29"}, "height_over_the_clean_face's_outermost_heavy_atom_ang": 0.0, "binding_energy_eV": {"r²SCAN": 21.94, "RPBE": 21.92, "PBEsol": 21.92}, "shifts": [{"from": "the substrate's own line", "eV": {"r²SCAN": 0.38, "RPBE": 0.35, "PBEsol": 0.35}, "initial-state_part_in_r²SCAN_eV": 0.47, "final-state_part_in_r²SCAN_eV": -0.09}], "in_r²SCAN": {"bader_charge_without_and_with_the_hole_e": [0.1, -0.6], "range_of_the_like_atoms'_initial-state_shifts_from_this_one_eV": [0.0, 0.11], "correction_for_the_hole's_images_already_included_eV": 0.0}}, {"line": "Ta 4f7/2", "atom": "Ta6", "which_is": "surface Ta bonded to H and 10 Ta, and to C and Si of the species", "atoms_like_it_with_itself": 1, "bond_lengths_ang": {"H": [2.17], "Ta": "2.81 to 3.35", "species C": [2.66], "species Si": [2.78]}, "height_over_the_clean_face's_outermost_heavy_atom_ang": 0.2, "binding_energy_eV": {"r²SCAN": 22.1, "RPBE": 22.08, "PBEsol": 22.08}, "shifts": [{"from": "the substrate's own line", "eV": {"r²SCAN": 0.54, "RPBE": 0.51, "PBEsol": 0.52}, "initial-state_part_in_r²SCAN_eV": 0.64, "final-state_part_in_r²SCAN_eV": -0.1}], "in_r²SCAN": {"bader_charge_without_and_with_the_hole_e": [0.17, -0.55], "correction_for_the_hole's_images_already_included_eV": 0.0}}, {"line": "Ta 4f7/2", "atom": "Ta7", "which_is": "surface Ta bonded to 10 Ta, and to Si of the species", "atoms_like_it_with_itself": 1, "bond_lengths_ang": {"Ta": "2.78 to 3.30", "species Si": [2.75]}, "height_over_the_clean_face's_outermost_heavy_atom_ang": 0.0, "binding_energy_eV": {"r²SCAN": 21.91, "RPBE": 21.88, "PBEsol": 21.89}, "shifts": [{"from": "the substrate's own line", "eV": {"r²SCAN": 0.34, "RPBE": 0.32, "PBEsol": 0.32}, "initial-state_part_in_r²SCAN_eV": 0.41, "final-state_part_in_r²SCAN_eV": -0.07}], "in_r²SCAN": {"bader_charge_without_and_with_the_hole_e": [0.09, -0.66], "correction_for_the_hole's_images_already_included_eV": 0.0}}], "agreement_of_the_functionals": {"shifts_whose_sign_they_agree_on": 7, "shifts_whose_sign_they_disagree_on": 0, "their_mean_span": "0.09 eV, or 11% of the shifts' mean size"}, "clean_face's_top_atoms'_binding_energies_in_r²SCAN_eV": ["Ta bonded to 10 Ta, 0.0 Å deep: 21.91", "Ta bonded to 14 Ta, 2.2 Å deep: 21.58"], "structure": {"about": "In Å, with z along the outward normal. The atoms with lines are numbered, and the rest of the species and the slab's nearest atoms follow.", "cell_ang": [[11.41, 0.0, 0.0], [-3.803, 10.757, 0.0], [0.0, 0.0, 22.0]], "atoms": ["Si1 0.00 0.00 0.00", "C2 1.72 0.70 0.53", "C3 -1.18 0.76 1.26", "Ta4 -0.36 -1.83 -2.07", "Ta5 -3.21 -1.79 -2.31", "Ta6 1.56 0.90 -2.12", "Ta7 -1.25 0.85 -2.29", "C 0.06 -1.86 0.54", "H -0.84 -2.10 1.10", "H 0.94 -1.96 1.18", "H 0.22 -2.72 -0.17", "H -1.24 1.84 1.14", "H -0.83 0.54 2.27", "H -2.19 0.35 1.15", "H 2.53 1.02 -0.18", "H 1.54 1.60 1.12", "H 2.22 -0.05 1.14", "H -1.92 -2.80 -1.19", "Ta -2.25 -0.47 -4.54", "Ta -0.33 2.22 -4.53", "Ta -4.14 -3.15 -4.54", "Ta -6.03 -1.81 -2.27", "Ta 0.62 3.57 -2.30", "Ta 0.68 -4.55 -2.31", "Ta 4.44 0.88 -2.31", "Ta -2.22 -4.49 -2.28", "Ta -2.25 3.55 -2.29", "Ta -4.17 0.92 -2.29", "Ta 0.60 -0.47 -4.49", "Ta 2.50 2.22 -4.52", "Ta -1.28 -3.14 -4.51", "Ta 2.58 -1.85 -2.32", "Ta -5.10 -0.46 -4.53", "Ta -3.19 2.22 -4.53", "Ta -5.08 -4.50 -2.30", "Ta 3.46 3.58 -2.33", "Ta 3.46 -0.46 -4.52", "Ta 1.56 -3.15 -4.52"]}, "run_times": ["the ground state of a slab in VASP, in PBEsol and then RPBE and then r²SCAN (78 atoms): 1,754 s on 16 vCPUs (Intel Xeon).", "a core hole of a slab in VASP, in PBEsol and then RPBE and then r²SCAN, 7 runs (78 atoms): 1,917 to 3,349 s each on 16 vCPUs (AMD EPYC, Intel Xeon)."]}